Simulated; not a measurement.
{"formula": "C4H16B2N2", "space_group": "P-1", "property": "phonon spectrum", "method": {"name": "harmonic phonons by finite displacements in r²SCAN+rVV10", "program": "The DFT code for the forces and phonopy 4.13 for the interpolation, with our own scripts for the force constants and sums", "known_error": "In our tests of r²SCAN on insulators without moments, the highest optical frequency at Γ, without any longitudinal shift, was typically 1.3% from the measured one (91 crystals) and the entropy at 298 K 1.2% (62), with nine in ten within about 6 and 4%, but one soft polar mode was 30% too low."}, "notes": ["The force constants are from frozen waves at 8 distinct wavevectors, on a superlattice that is at least 11 Å across.", "The LO–TO splitting is from Born charges and ε∞ found by perturbation theory with r²SCAN.", "The sums over the modes are given whether or not the crystal survives to each temperature, and leave out anharmonicity and thermal expansion.", "The low modes, which move whole molecules or free atoms against one another, weren't tested against measurement.", "An instability between the calculated wavevectors could be missed, as could a weak one to a uniform strain.", "The Debye temperature is that of a Debye spectrum with the same mean frequency, and can lie far from the usual one, which rests on the sound waves.", "The dispersion's lines are in the reciprocal axes of the conventional cell, and run from Γ up to the wave that doubles the primitive cell. A point with * is interpolated, which is least sure for the lowest branches, and can make a real mode imaginary. At ζ = 0 the longitudinal modes have their shift for that direction.", "Wavevectors q are in the reciprocal axes of the conventional cell.", "The remaining notes are on the crystal's structure and ground state.", "In a crystal of molecules, the gap in r²SCAN+rVV10 was typically 35 to 45% narrower than by G₀W₀ in our tests."], "caution": "Some of these results are doubtful; see the notes after them.", "values": {"has_imaginary_modes": null, "highest_frequency_cm-1": 3143, "optical_frequencies_at_gamma_cm-1": [74, 79, 90, 123, 232, 260, 281, 313, 319, 328, 338, 378, 399, 426, 446, 450, 543, 705, 706, 748, 829, 866, 888, 935, 948, 969, 1019, 1057, 1061, 1100, 1128, 1138, 1144, 1195, 1202, 1213, 1216, 1218, 1224, 1267, 1285, 1426, 1431, 1456, 1461, 1467, 1473, 1481, 1482, 1492, 1492, 1496, 1518, 2449, 2465, 2507, 2509, 3006, 3007, 3012, 3015, 3080, 3083, 3089, 3091, 3122, 3125, 3141, 3143], "frequencies_at_zone_boundary_cm-1": {"q = (0, 0, 1/2)": [39, 56, 70, 76, 91, 95, 116, 220, 286, 291, 307, 313, 326, 329, 375, 400, 426, 442, 448, 543, 704, 705, 746, 830, 864, 889, 936, 947, 977, 1019, 1058, 1059, 1100, 1133, 1135, 1159, 1198, 1202, 1214, 1219, 1220, 1222, 1269, 1287, 1424, 1432, 1457, 1459, 1472, 1478, 1480, 1481, 1485, 1497, 1498, 1513, 2452, 2467, 2508, 2509, 3006, 3007, 3014, 3015, 3081, 3082, 3089, 3090, 3123, 3125, 3141, 3142], "q = (1/2, 0, 0)": [43, 54, 63, 89, 93, 99, 107, 230, 260, 283, 307, 322, 330, 337, 381, 395, 425, 448, 449, 539, 704, 706, 746, 832, 864, 888, 934, 948, 971, 1023, 1057, 1062, 1099, 1128, 1136, 1144, 1195, 1202, 1213, 1217, 1221, 1227, 1268, 1292, 1424, 1430, 1456, 1456, 1465, 1468, 1473, 1485, 1495, 1499, 1510, 1513, 2451, 2468, 2506, 2521, 3007, 3009, 3012, 3014, 3080, 3083, 3088, 3092, 3124, 3124, 3142, 3142], "q = (1/2, 1/2, 0)": [48, 71, 74, 90, 103, 109, 128, 221, 253, 278, 310, 319, 325, 332, 379, 390, 424, 446, 448, 540, 706, 706, 747, 838, 868, 889, 937, 947, 971, 1020, 1056, 1060, 1097, 1127, 1133, 1148, 1196, 1201, 1213, 1221, 1222, 1225, 1268, 1290, 1425, 1431, 1456, 1459, 1459, 1469, 1488, 1491, 1495, 1497, 1504, 1505, 2454, 2469, 2509, 2510, 3007, 3008, 3013, 3014, 3080, 3083, 3090, 3090, 3123, 3125, 3141, 3143], "q = (1/2, 1/2, 1/2)": [57, 72, 80, 94, 112, 117, 123, 214, 271, 285, 304, 312, 325, 338, 378, 390, 421, 441, 448, 538, 703, 706, 746, 836, 867, 891, 937, 946, 969, 1023, 1056, 1060, 1097, 1128, 1135, 1152, 1198, 1201, 1214, 1218, 1222, 1227, 1272, 1287, 1425, 1431, 1455, 1458, 1458, 1472, 1488, 1491, 1495, 1497, 1500, 1509, 2453, 2473, 2508, 2509, 3008, 3008, 3013, 3013, 3081, 3082, 3090, 3090, 3123, 3125, 3141, 3143], "q = (0, 1/2, 1/2)": [58, 73, 73, 97, 102, 108, 123, 226, 270, 286, 303, 319, 328, 335, 373, 394, 425, 435, 444, 541, 702, 706, 747, 833, 868, 889, 935, 947, 973, 1022, 1056, 1059, 1097, 1130, 1141, 1155, 1197, 1204, 1215, 1215, 1220, 1221, 1266, 1289, 1426, 1427, 1459, 1460, 1473, 1478, 1482, 1483, 1486, 1494, 1505, 1512, 2452, 2472, 2505, 2512, 3007, 3007, 3013, 3014, 3082, 3082, 3089, 3090, 3123, 3124, 3141, 3142], "q = (0, 1/2, 0)": [60, 65, 75, 90, 92, 105, 119, 236, 254, 279, 308, 322, 327, 337, 374, 393, 429, 439, 443, 540, 706, 706, 748, 837, 869, 887, 935, 947, 975, 1020, 1056, 1060, 1097, 1133, 1136, 1152, 1197, 1204, 1213, 1217, 1219, 1221, 1267, 1288, 1425, 1429, 1456, 1461, 1472, 1479, 1482, 1482, 1486, 1494, 1506, 1508, 2453, 2468, 2507, 2511, 3007, 3007, 3013, 3014, 3081, 3083, 3089, 3090, 3123, 3124, 3141, 3142], "q = (1/2, 0, 1/2)": [63, 65, 81, 86, 102, 107, 110, 218, 285, 294, 299, 319, 324, 336, 379, 395, 424, 443, 445, 540, 702, 706, 745, 830, 863, 889, 936, 948, 971, 1025, 1058, 1058, 1100, 1129, 1136, 1152, 1197, 1202, 1214, 1220, 1220, 1222, 1271, 1289, 1426, 1429, 1457, 1459, 1462, 1465, 1483, 1488, 1493, 1496, 1502, 1515, 2451, 2469, 2507, 2516, 3007, 3009, 3013, 3013, 3080, 3082, 3089, 3091, 3124, 3124, 3141, 3142]}, "dispersion_cm-1": {"(ζ, 0, 0)": {"ζ = 0": [0, 0, 0, 74, 87, 90, 123, 232, 260, 281, 313, 319, 328, 338, 378, 399, 426, 446, 453, 543, 705, 706, 748, 829, 866, 888, 935, 948, 970, 1019, 1057, 1063, 1100, 1128, 1138, 1145, 1195, 1202, 1213, 1216, 1222, 1225, 1267, 1285, 1426, 1431, 1456, 1461, 1467, 1473, 1482, 1482, 1491, 1492, 1496, 1518, 2450, 2465, 2507, 2523, 3006, 3009, 3012, 3015, 3080, 3083, 3089, 3091, 3123, 3125, 3141, 3143], "ζ = 1/4*": [31, 36, 61, 75, 84, 99, 113, 231, 260, 283, 309, 323, 329, 337, 379, 397, 425, 447, 451, 541, 704, 706, 747, 831, 865, 888, 934, 948, 970, 1020, 1057, 1063, 1099, 1128, 1137, 1145, 1195, 1203, 1213, 1216, 1223, 1225, 1267, 1289, 1425, 1431, 1456, 1460, 1463, 1469, 1478, 1483, 1493, 1496, 1503, 1516, 2450, 2466, 2507, 2522, 3007, 3009, 3012, 3015, 3080, 3083, 3089, 3091, 3123, 3124, 3141, 3142], "ζ = 1/2": [43, 54, 63, 89, 93, 99, 107, 230, 260, 283, 307, 322, 330, 337, 381, 395, 425, 448, 449, 539, 704, 706, 746, 832, 864, 888, 934, 948, 971, 1023, 1057, 1062, 1099, 1128, 1136, 1144, 1195, 1202, 1213, 1217, 1221, 1227, 1268, 1292, 1424, 1430, 1456, 1456, 1465, 1468, 1473, 1485, 1495, 1499, 1510, 1513, 2451, 2468, 2506, 2521, 3007, 3009, 3012, 3014, 3080, 3083, 3088, 3092, 3124, 3124, 3142, 3142]}, "(0, ζ, 0)": {"ζ = 0": [0, 0, 0, 74, 80, 90, 123, 232, 260, 281, 313, 319, 328, 338, 379, 399, 427, 446, 450, 543, 705, 706, 748, 833, 866, 888, 935, 948, 975, 1019, 1057, 1061, 1100, 1128, 1138, 1153, 1197, 1202, 1213, 1216, 1219, 1224, 1268, 1285, 1426, 1431, 1456, 1461, 1467, 1473, 1482, 1482, 1491, 1493, 1496, 1518, 2454, 2465, 2507, 2512, 3006, 3008, 3013, 3015, 3080, 3083, 3089, 3091, 3123, 3125, 3141, 3143], "ζ = 1/4*": [40, 43, 55, 77, 93, 96, 121, 233, 257, 280, 310, 323, 329, 333, 377, 396, 428, 442, 447, 541, 705, 706, 748, 835, 867, 888, 935, 948, 975, 1019, 1057, 1060, 1098, 1130, 1137, 1152, 1197, 1203, 1213, 1216, 1220, 1223, 1268, 1287, 1425, 1430, 1456, 1461, 1469, 1475, 1481, 1484, 1489, 1494, 1498, 1515, 2454, 2467, 2507, 2511, 3007, 3007, 3013, 3015, 3081, 3083, 3089, 3090, 3123, 3124, 3141, 3142], "ζ = 1/2": [60, 65, 75, 90, 92, 105, 119, 236, 254, 279, 308, 322, 327, 337, 374, 393, 429, 439, 443, 540, 706, 706, 748, 837, 869, 887, 935, 947, 975, 1020, 1056, 1060, 1097, 1133, 1136, 1152, 1197, 1204, 1213, 1217, 1219, 1221, 1267, 1288, 1425, 1429, 1456, 1461, 1472, 1479, 1482, 1482, 1486, 1494, 1506, 1508, 2453, 2468, 2507, 2511, 3007, 3007, 3013, 3014, 3081, 3083, 3089, 3090, 3123, 3124, 3141, 3142]}, "(0, 0, ζ)": {"ζ = 0": [0, 0, 0, 74, 79, 90, 123, 232, 260, 281, 313, 319, 328, 338, 379, 399, 427, 446, 450, 543, 705, 706, 748, 831, 866, 888, 935, 948, 977, 1019, 1057, 1061, 1100, 1128, 1138, 1159, 1198, 1202, 1213, 1216, 1219, 1224, 1270, 1285, 1426, 1431, 1456, 1461, 1468, 1473, 1482, 1482, 1491, 1492, 1497, 1518, 2452, 2465, 2507, 2511, 3006, 3007, 3014, 3015, 3080, 3083, 3089, 3091, 3123, 3125, 3141, 3143], "ζ = 1/4*": [26, 37, 63, 73, 79, 93, 119, 226, 271, 286, 311, 318, 328, 332, 377, 399, 426, 444, 449, 543, 704, 706, 747, 830, 865, 889, 935, 948, 977, 1019, 1057, 1060, 1100, 1130, 1137, 1159, 1198, 1202, 1214, 1217, 1219, 1223, 1269, 1286, 1425, 1431, 1456, 1460, 1470, 1475, 1480, 1483, 1486, 1496, 1497, 1516, 2452, 2466, 2507, 2510, 3006, 3007, 3014, 3015, 3080, 3082, 3089, 3091, 3123, 3125, 3141, 3142], "ζ = 1/2": [39, 56, 70, 76, 91, 95, 116, 220, 286, 291, 307, 313, 326, 329, 375, 400, 426, 442, 448, 543, 704, 705, 746, 830, 864, 889, 936, 947, 977, 1019, 1058, 1059, 1100, 1133, 1135, 1159, 1198, 1202, 1214, 1219, 1220, 1222, 1269, 1287, 1424, 1432, 1457, 1459, 1472, 1478, 1480, 1481, 1485, 1497, 1498, 1513, 2452, 2467, 2508, 2509, 3006, 3007, 3014, 3015, 3081, 3082, 3089, 3090, 3123, 3125, 3141, 3142]}}, "density_of_states": {"bin_width_cm-1": 200, "percent_of_modes": [10, 12, 6, 4, 8, 11, 10, 17, 0, 0, 0, 0, 6, 0, 0, 17]}, "mean_frequency_cm-1": 1318, "mean_frequency_by_element_cm-1": {"C": 752, "H": 1599, "B": 724, "N": 792}, "debye_temperature_of_the_mean_frequency_K": 2528, "widest_gap_cm-1": 931, "branch_groups": [{"branches": 7, "range_cm-1": [0, 128], "kinetic_energy_percent": {"C": 49, "H": 22, "B": 15, "N": 14}}, {"branches": 1, "range_cm-1": [214, 236], "kinetic_energy_percent": {"C": 65, "H": 35}}, {"branches": 6, "range_cm-1": [253, 338], "kinetic_energy_percent": {"H": 66, "C": 23}}, {"branches": 1, "range_cm-1": [373, 381], "kinetic_energy_percent": {"H": 71, "C": 11, "B": 11}}, {"branches": 1, "range_cm-1": [390, 400], "kinetic_energy_percent": {"H": 59, "B": 30, "C": 12}}, {"branches": 1, "range_cm-1": [421, 429], "kinetic_energy_percent": {"C": 42, "H": 39, "B": 11}}, {"branches": 2, "range_cm-1": [435, 453], "kinetic_energy_percent": {"H": 49, "B": 18, "N": 17, "C": 16}}, {"branches": 1, "range_cm-1": [538, 543], "kinetic_energy_percent": {"C": 38, "H": 25, "N": 25, "B": 12}}, {"branches": 2, "range_cm-1": [702, 707], "kinetic_energy_percent": {"B": 48, "H": 19, "N": 19, "C": 15}}, {"branches": 1, "range_cm-1": [745, 748], "kinetic_energy_percent": {"B": 64, "H": 19, "C": 17}}, {"branches": 1, "range_cm-1": [829, 839], "kinetic_energy_percent": {"B": 43, "N": 33, "H": 22}}, {"branches": 1, "range_cm-1": [863, 869], "kinetic_energy_percent": {"H": 65, "B": 35}}, {"branches": 1, "range_cm-1": [887, 891], "kinetic_energy_percent": {"H": 49, "B": 30, "C": 19}}, {"branches": 1, "range_cm-1": [934, 937], "kinetic_energy_percent": {"H": 80, "C": 16}}, {"branches": 1, "range_cm-1": [946, 948], "kinetic_energy_percent": {"H": 99}}, {"branches": 1, "range_cm-1": [969, 980], "kinetic_energy_percent": {"C": 36, "N": 33, "H": 27}}, {"branches": 1, "range_cm-1": [1019, 1025], "kinetic_energy_percent": {"H": 33, "N": 32, "C": 30}}, {"branches": 2, "range_cm-1": [1055, 1063], "kinetic_energy_percent": {"H": 64, "C": 24, "N": 12}}, {"branches": 1, "range_cm-1": [1096, 1100], "kinetic_energy_percent": {"H": 85, "B": 12}}, {"branches": 3, "range_cm-1": [1127, 1166], "kinetic_energy_percent": {"H": 77, "C": 14}}, {"branches": 2, "range_cm-1": [1195, 1204], "kinetic_energy_percent": {"H": 63, "N": 23}}, {"branches": 4, "range_cm-1": [1212, 1227], "kinetic_energy_percent": {"H": 58, "N": 24, "C": 14}}, {"branches": 1, "range_cm-1": [1266, 1272], "kinetic_energy_percent": {"H": 49, "N": 26, "C": 23}}, {"branches": 1, "range_cm-1": [1285, 1292], "kinetic_energy_percent": {"H": 43, "N": 35, "C": 21}}, {"branches": 2, "range_cm-1": [1424, 1432], "kinetic_energy_percent": {"H": 87, "C": 12}}, {"branches": 10, "range_cm-1": [1455, 1518], "kinetic_energy_percent": {"H": 94}}, {"branches": 2, "range_cm-1": [2449, 2473], "kinetic_energy_percent": {"H": 95}}, {"branches": 2, "range_cm-1": [2505, 2524], "kinetic_energy_percent": {"H": 89, "B": 11}}, {"branches": 4, "range_cm-1": [3006, 3015], "kinetic_energy_percent": {"H": 97}}, {"branches": 4, "range_cm-1": [3080, 3092], "kinetic_energy_percent": {"H": 91}}, {"branches": 2, "range_cm-1": [3122, 3125], "kinetic_energy_percent": {"H": 91}}, {"branches": 2, "range_cm-1": [3141, 3143], "kinetic_energy_percent": {"H": 91}}], "zero_point_energy_meV_per_atom": 245.1, "vibrational_free_energy_meV_per_atom": {"50 K": 245, "100 K": 244, "200 K": 240, "298 K": 233, "600 K": 197, "1000 K": 117}, "vibrational_entropy_J_per_K_mol_atoms": {"50 K": 0.9, "100 K": 2.5, "200 K": 5.3, "298 K": 7.9, "600 K": 15.2, "1000 K": 23.3}, "isochoric_heat_capacity_J_per_K_mol_atoms": {"50 K": 1.6, "100 K": 3.0, "200 K": 5.4, "298 K": 7.6, "600 K": 13.6, "1000 K": 18.1}, "isochoric_specific_heat_at_298_K_J_per_g_K": 1.6, "mean_on_site_force_constant_N_per_m": {"C": 850, "H": 209, "B": 516, "N": 683}, "rms_displacement_along_one_axis_at_298_K_Å": null, "rms_displacement_along_one_axis_at_0_K_Å": null, "rms_displacement_by_axis_at_298_K_Å": null}, "structure": {"cell": {"a": 5.623, "b": 5.838, "c": 6.137, "alpha": 80.11, "beta": 81.91, "gamma": 66.43}, "sites": [["C", "2i", 0.1759, 0.1672, 0.1723], ["C", "2i", 0.2856, 0.6707, 0.7304], ["H", "2i", 0.1637, 0.7107, 0.316], ["H", "2i", 0.1425, 0.1387, 0.0095], ["H", "2i", 0.2261, 0.1517, 0.6002], ["H", "2i", 0.1776, 0.3552, 0.1622], ["H", "2i", 0.2905, 0.4804, 0.738], ["H", "2i", 0.3171, 0.6991, 0.894], ["H", "2i", 0.3635, 0.0276, 0.2214], ["H", "2i", 0.44, 0.6922, 0.6111], ["B", "2i", 0.0192, 0.1381, 0.5889], ["N", "2i", 0.0318, 0.8572, 0.662]], "relaxed_in": "r²SCAN+rVV10", "starting_structure": "a measured one from the Crystallography Open Database"}, "ground_state": {"method": "r²SCAN+rVV10", "program": "dft", "energy_above_hull_meV_per_atom": 228, "magnetic_order": "none"}, "notes_on_the_results": {"notes": ["The optical frequencies at Γ are without the shift of the longitudinal modes, which takes none above the highest.", "The zone's boundary is listed only where a wave doubles the cell. The softest mode there has 32% of its kinetic energy on C, 28% on B, 25% on N and 15% on H, and moves the atoms mostly along a. H moves furthest.", "A mode at Γ or on the zone's boundary is too soft, beside the calculation's noise, to be sure of its frequency or that it's real, so the displacements are unsettled and may be far off, and the sums at 50 to 200 K are less sure than the rest.", "The remaining notes are on the crystal's structure and ground state.", "Its volume ends 8% smaller than in the measured structure from which it began. The calculation leaves out thermal and zero-point expansion."]}, "run_times": {"this_property": ["r²SCAN+rVV10 single point, 334 runs: from 2 s (24 atoms, 4×4×4 k-mesh) to 17 s (48 atoms, 32 k-points) on 16 vCPUs, summing to 52 min.", "r²SCAN DFPT permittivity and Born charges with their ground state (24 atoms, 60 k-points, further k-points of its own for the field's response): 11 s on 16 vCPUs (Intel Xeon).", "phonopy, phonon spectrum and thermal properties from given force constants (24 atoms): 17 s on 4 vCPUs (AMD EPYC).", "phonopy, phonon density of states from given force constants (24 atoms): 7 s on 4 vCPUs (AMD EPYC).", "phonopy, phonon dispersion from given force constants (24 atoms): 2 s on 4 vCPUs (AMD EPYC).", "Together these used 14 vCPU-hours."]}}